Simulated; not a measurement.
{"reaction": "GaMe2(OCH2CF3) → GaMe2 + OCH2CF3", "what": "Loss of OCH2CF3 from dimethyl(2,2,2-trifluoroethoxo)gallium as a radical, in the gas", "ligands": {"Me": "methyl", "OCH2CF3": "2,2,2-trifluoroethoxo"}, "about": "Each species is calculated as one uncharged molecule in vacuum, in its lowest form found, whatever its form in a real solid, liquid or vapour. Molecules are chosen to fill series, and some have never been made.", "series": ["Loss of OCH2CF3 from MMe2(OCH2CF3) as a radical, in the gas", "Loss of X from GaMe2X as a radical, in the gas"], "method": {"program": "The DFT code, in Gaussian basis sets, with all electrons and scalar relativity (X2C).", "structures": "Shapes, conformers and spins were searched with the learned potential OrbMol-v2. The lowest few of each spin were then relaxed in PBE0-D3(BJ), which also gave the harmonic vibrations. That used x2c-TZVPPall on C and H, and the energies' basis on other atoms.", "energies": "Single points on those structures, each with a search for lower electronic states, in x2c-TZVPPall (quadruple zeta from K on) with added diffuse functions, and with no counterpoise correction. Open shells are unrestricted, and so is a singlet where that lowers it. Each species has the spin that is lowest in ωB97M-V, which is the main method. ωB97M(2) is a double hybrid.", "CCSD(T)": "On restricted Hartree–Fock orbitals, in x2c-TZVPPall, plus MP2's change on going to x2c-QZVPPall with added diffuse functions. Hf to Hg instead have cc-pwCVTZ-PP and cc-pwCVQZ-PP, with core potentials. The valence is correlated, with any shells just under it, and the rest is frozen. It isn't extrapolated to a complete basis.", "thermal_terms": "An ideal gas at 1 bar, of rigid rotors with PBE0-D3(BJ)'s unscaled harmonic vibrations. The entropy of modes under about 100 cm⁻¹ is damped by Grimme's formula. Only one conformer counts, so entropies and free energies of floppy molecules are rough. All the methods share these terms, and the spin–orbit shift.", "charges_and_bond_orders": "Intrinsic charges and spin populations come from the DFT code's own form of intrinsic atomic orbitals, and bond orders are Wiberg–Mayer indices in similar orbitals.", "spin_orbit_coupling": "Only degenerate radicals' first-order lowering is counted, from their PBE0 orbitals, or for a free atom from the DFT code's built-in PBE atom."}, "check_against_measurements": "This reaction counts as unchecked, as the check had too few cases like it. On 36 measured main-group bond enthalpies (nearly all to H, halogens or alkyls, and none of them to Ga or In), ωB97M-V is off by a mean of 10 kJ/mol (3.1%), and passes the marks that were set beforehand.", "check_of_the_search": "Of 139 random reactions that were searched again, with 2.5 times the effort and other random starts, 0 of 263 species and 2 of 32 saddles came out over 4 kJ/mol lower. The largest fall in a barrier was 41 kJ/mol (13%). The reaction enthalpies moved by a mean of 0.1 kJ/mol (0.04%). That leaves out 1 whose repeat hadn't ended.", "products_less_reactants": {"enthalpy_at_298_K_kJ_per_mol": {"ωB97M-V": 416.7, "PBE0-D3(BJ)": 399.3, "r²SCAN-D4": 398.2, "ωB97M(2)": 427.2, "CCSD(T)": 432.5}, "agreement": "The 5 values agree on its sign. They span 34 kJ/mol, or 8% of ωB97M-V's.", "its_parts_kJ_per_mol": {"ωB97M-V electronic energy": 432.1, "spin–orbit shift": 0.0, "PBE0-D3(BJ) zero-point energy": -16.7, "heating to 298 K": 1.3}, "PBE0-D3(BJ)_entropy_at_298_K_J_per_mol_K": 184, "ωB97M-V_Gibbs_energy_at_1_bar_kJ_per_mol": {"298 K": 362, "500 K": 322, "700 K": 282}, "D3(BJ)_dispersion's_part_of_PBE0's_value_kJ_per_mol": 8.4}, "the_broken_bond_in_PBE0-D3(BJ)": {"ligand": "OCH2CF3", "distances_Å": {"Ga–O": 1.812}, "bond_order": 0.78, "relaxed_force_constant_N_per_m": 305, "ligand's_intrinsic_charge_e": -0.48, "ligand's_Bader_charge_e": -0.71, "electronic_energy_to_part_the_unrelaxed_fragments_kJ_per_mol": 429, "their_relaxation_afterwards_kJ_per_mol": {"the rest": -9, "the ligand": -6}}, "ceilings_on_the_rate": {"method": "A rough ceiling, as no path was searched: the equilibrium constant, times the rate at which the two products would rejoin if every collision of hard spheres 5 Å across did so, and at most kT/h. A barrier to rejoining, a change of spin or the need to line up makes the real rate lower, perhaps by powers of ten. It's the forward rate alone, in the high-pressure limit, so a small molecule at a reactor's pressure can be far slower, and a surface far faster. The rates aren't checked against measurements, and an error of 10 kJ/mol changes one 8-fold at 300 °C. The methods share their entropies, whose error can be tenfold too, and isn't in the spread.", "200 °C": {"log10_of_the_rate_per_s": {"ωB97M-V": -26.4, "PBE0-D3(BJ)": -24.5, "r²SCAN-D4": -24.4, "ωB97M(2)": -27.6, "CCSD(T)": -28.1}, "spread_across_methods_in_powers_of_ten": 3.8, "in_ωB97M-V": {"set_by": "the products' parting", "ΔH_kJ_per_mol": 416, "log10_of_the_prefactor_of_exp(−ΔH/RT)_per_s": 19.5}}, "300 °C": {"log10_of_the_rate_per_s": {"ωB97M-V": -18.3, "PBE0-D3(BJ)": -16.7, "r²SCAN-D4": -16.6, "ωB97M(2)": -19.3, "CCSD(T)": -19.8}, "spread_across_methods_in_powers_of_ten": 3.1, "in_ωB97M-V": {"set_by": "the products' parting", "ΔH_kJ_per_mol": 415, "log10_of_the_prefactor_of_exp(−ΔH/RT)_per_s": 19.5}}, "400 °C": {"log10_of_the_rate_per_s": {"ωB97M-V": -12.6, "PBE0-D3(BJ)": -11.3, "r²SCAN-D4": -11.2, "ωB97M(2)": -13.5, "CCSD(T)": -13.9}, "spread_across_methods_in_powers_of_ten": 2.7, "in_ωB97M-V": {"set_by": "the products' parting", "ΔH_kJ_per_mol": 414, "log10_of_the_prefactor_of_exp(−ΔH/RT)_per_s": 19.5}}}, "species": [{"species": "GaMe2(OCH2CF3)", "name": "dimethyl(2,2,2-trifluoroethoxo)gallium", "formula": "C4H8F3GaO", "spin": "singlet", "starts_relaxed": {"by the learned potential": 32, "by DFT, until clearly higher": 3}, "in_PBE0-D3(BJ)": {"bonds_to_the_centre": [{"ligand": "Me", "count": 2, "distances_Å": {"Ga–C": 1.948}, "bond_order": 0.88, "relaxed_force_constant_N_per_m": 238, "ligand's_intrinsic_charge_e": -0.29}, {"ligand": "OCH2CF3", "count": 1, "distances_Å": {"Ga–O": 1.812}, "bond_order": 0.78, "relaxed_force_constant_N_per_m": 305, "ligand's_intrinsic_charge_e": -0.48}], "angles_degrees": {"C–Ga–C": [134], "C–Ga–O": [111, 115]}, "centre's_charge_e": {"intrinsic": 1.04, "Bader": 1.47}, "dipole_moment_D": 3.02, "highest_filled_level_eV": -7.94, "orbital_gap_eV": 7.35, "zero_point_energy_kJ_per_mol": 312.9, "entropy_at_298_K_J_per_mol_K": 461, "strongest_harmonic_infrared_bands_[cm⁻¹,km/mol]": [[979, 72], [1179, 350], [1200, 279], [1294, 108], [1322, 106]], "atoms_Å": "Ga 0.000 0.000 0.000; C -0.552 -0.613 1.765; H 0.288 -1.029 2.320; H -0.978 0.210 2.343; H -1.319 -1.383 1.666; C 1.648 -0.131 -1.013; H 1.615 0.544 -1.868; H 2.514 0.108 -0.395; H 1.776 -1.151 -1.381; F -4.646 -0.083 -0.721; C -3.371 -0.131 -1.132; F -3.374 -0.116 -2.466; F -2.875 -1.326 -0.753; C -2.570 1.010 -0.536; O -1.245 0.947 -0.914; H -3.030 1.937 -0.896; H -2.730 0.958 0.550"}}, {"species": "GaMe2", "name": "dimethylgallium", "formula": "C2H6Ga", "spin": "doublet", "⟨S²⟩_in_ωB97M-V": 0.752, "starts_relaxed": {"by the learned potential": 16, "by DFT, until clearly higher": 1}, "in_PBE0-D3(BJ)": {"bonds_to_the_centre": [{"ligand": "Me", "count": 2, "distances_Å": {"Ga–C": 1.987}, "bond_order": 0.91, "relaxed_force_constant_N_per_m": 194, "ligand's_intrinsic_charge_e": -0.29}], "angles_degrees": {"C–Ga–C": [119]}, "centre's_charge_e": {"intrinsic": 0.59, "Bader": 0.81}, "centre's_intrinsic_spin_population": 0.76, "dipole_moment_D": 0.6, "highest_filled_level_eV": -4.92, "orbital_gap_eV": 3.0, "zero_point_energy_kJ_per_mol": 183.1, "entropy_at_298_K_J_per_mol_K": 323, "strongest_harmonic_infrared_bands_[cm⁻¹,km/mol]": [[501, 15], [542, 47], [774, 46], [3034, 21], [3117, 23]], "atoms_Å": "Ga 0.000 0.000 0.000; C -1.288 1.513 0.033; H -2.284 1.221 0.361; H -0.901 2.288 0.702; H -1.352 1.936 -0.973; C 1.880 0.365 -0.533; H 2.501 -0.528 -0.547; H 2.306 1.087 0.170; H 1.880 0.819 -1.527"}}, {"species": "OCH2CF3", "name": "2,2,2-trifluoroethoxyl radical", "formula": "C2H2F3O", "smiles": "[O]CC(F)(F)F", "spin": "doublet", "⟨S²⟩_in_ωB97M-V": 0.754}], "run_times": ["search over shapes, conformers and spins, with the learned potential OrbMol-v2, 3 runs (8 to 17 atoms): 25 to 166 s each on 4 vCPUs (AMD EPYC, Intel Xeon).", "PBE0-D3(BJ) relaxations and vibrations, in the DFT code (17 atoms): 516 s on 8 vCPUs (AMD EPYC).", "single points in four functionals, with PBE0's charges and bond orders, in the DFT code (17 atoms): 120 s on 8 vCPUs (AMD EPYC).", "PBE0-D3(BJ) relaxations and vibrations, in the DFT code, 2 runs (8 to 9 atoms): 87 to 200 s each on 4 vCPUs (AMD EPYC).", "single points in four functionals, with PBE0's charges and bond orders, in the DFT code, 2 runs (8 to 9 atoms): 61 to 88 s each on 4 vCPUs (AMD EPYC).", "CCSD(T) in a triple-zeta basis, and MP2 in a quadruple-zeta one, in the DFT code (17 atoms): 489 s on 16 vCPUs (AMD EPYC).", "CCSD(T) in a triple-zeta basis, and MP2 in a quadruple-zeta one, in the DFT code, 2 runs (8 to 9 atoms): 42 to 290 s each on 8 vCPUs (AMD EPYC).", "PBE0-D3(BJ) single points of the two unrelaxed fragments, in the DFT code (8 atoms): 19 s on 4 vCPUs (AMD EPYC)."]}